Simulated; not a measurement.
{"formula": "K2MgBr3F", "space_group": "Immm", "property": "band gap", "method": {"name": "HSE06, without phonons or spin–orbit coupling, but for the values that name the coupling", "program": "dft"}, "values": {"band_gap_eV": 5.34, "gap_type": "direct", "valence_top_at": "Γ", "conduction_bottom_at": "Γ", "least_direct_gap_eV": 5.34, "band_gap_with_spin_orbit_eV": 5.3}, "structure": {"cell": {"a": 3.942, "b": 5.336, "c": 17.113}, "sites": [["K", "4i", 0, 0, 0.3496], ["Mg", "2a", 0, 0, 0], ["Br", "2d", 0.5, 0, 0.5], ["Br", "4i", 0, 0, 0.1604], ["F", "2b", 0, 0.5, 0.5]], "relaxed_in": "r²SCAN+rVV10", "starting_structure": "a calculated one from the Alexandria database"}, "ground_state": {"method": "r²SCAN+rVV10", "program": "dft", "energy_above_hull_meV_per_atom": 59, "band_gap_eV": 4.76, "magnetic_order": "none"}, "notes_on_the_results": {"notes": ["The gap with spin–orbit coupling is HSE06's, less the 0.04 eV that the coupling takes from the gap in r²SCAN on this structure."], "on_the_method": {"known_error": "In our tests on ten ionic halides to which it gave 4 to 6 eV, HSE06 was 1.1 to 2.6 eV narrower than the measured band gap."}}, "run_times": {"this_property": ["HSE06 single point with band energies (7 atoms, 40 k-points, bands at 2 k-points): 7 s on 16 vCPUs (Intel Xeon).", "r²SCAN single point, 2 runs (7 atoms): 5 s (64 k-points) and 12 s (240 k-points) on 4 vCPUs (Intel Xeon).", "r²SCAN single point with band energies, 2 runs (7 atoms, 64 k-points): 8 s (bands at 4 k-points) and 15 s (bands at 78 k-points) on 4 vCPUs (Intel Xeon).", "r²SCAN+SOC single point with band energies (7 atoms, 64 k-points, with a search for the band edges over many further k-points): 13 s on 16 vCPUs (Intel Xeon).", "Together these used 8.0 vCPU-minutes.", "Of these, the runs added for a study of the band edges with spin–orbit coupling (methods run: r²SCAN, r²SCAN+SOC) used 6.1 vCPU-minutes.", "A calculation may also rest on runs that weren't added for it."]}}